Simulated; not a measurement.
{"formula": "C8H12N2O3", "space_group": "P2_1", "property": "effective masses", "method": {"name": "r²SCAN+rVV10 without spin–orbit coupling or phonons, as the bare bands' conductivity masses, averaged over each edge's carriers at 300 K", "program": "The DFT code and BoltzTraP2 26.3.1"}, "notes": ["A carrier's mass is the harmonic mean over directions.", "The distance to the next band is the least at one k-point, among the states within 0.1 eV of the edge.", "A density-of-states mass gives the effective density of states at 300 K, and can lie under the conductivity mass where a band isn't parabolic.", "Coordinates of k are in the reciprocal axes of the conventional cell.", "The remaining notes are on the crystal's structure and ground state.", "In a crystal of molecules, the gap in r²SCAN+rVV10 was typically 35 to 45% narrower than by G₀W₀ in our tests."], "values": {"electron_mass_mₑ": 5.0, "electron_masses_by_direction_mₑ": {"at 4° from the normal to the bc plane": 3.1, "at 4° from c": 6.2, "along b": 8.9}, "electron_density_of_states_mass_mₑ": 6.1, "effective_density_of_conduction_states_at_300_K_per_cm3": 3.8e+20, "conduction_bottom_at": "zone-boundary point k = (0.5, 0, −0.5)", "distance_to_the_next_conduction_band_eV": 0.0, "hole_mass_mₑ": 4.8, "hole_masses_by_direction_mₑ": {"along b": 3.3, "at 18° from [10−1]": 4.7, "at 11° from [101]": 8.8}, "hole_density_of_states_mass_mₑ": 4.2, "effective_density_of_valence_states_at_300_K_per_cm3": 2.1e+20, "valence_top_at": "zone-boundary point k = (0, 0, 0.5)", "distance_to_the_next_valence_band_eV": 0.03}, "structure": {"cell": {"a": 5.102, "b": 9.694, "c": 8.472, "beta": 106.63}, "sites": [["C", "2a", 0.0081, 0, 0.4529], ["C", "2a", 0.0689, 0.0732, 0.3069], ["C", "2a", 0.1112, 0.825, 0.2797], ["C", "2a", 0.1514, 0.8607, 0.4604], ["C", "2a", 0.2008, 0.9824, 0.0708], ["C", "2a", 0.2674, 0.8529, 0.9883], ["C", "2a", 0.322, 0.7271, 0.2491], ["C", "2a", 0.4562, 0.8849, 0.8842], ["H", "2a", 0.0894, 0.2765, 0.7731], ["H", "2a", 0.0624, 0.7846, 0.524], ["H", "2a", 0.1067, 0.6349, 0.7599], ["H", "2a", 0.0913, 0.0587, 0.5663], ["H", "2a", 0.0703, 0.8139, 0.9098], ["H", "2a", 0.2506, 0.1388, 0.3446], ["H", "2a", 0.3343, 0.5412, 0.501], ["H", "2a", 0.3696, 0.8707, 0.5222], ["H", "2a", 0.3632, 0.9595, 0.789], ["H", "2a", 0.3522, 0.4288, 0.0393], ["H", "2a", 0.4777, 0.18, 0.9197], ["H", "2a", 0.5037, 0.7911, 0.8269], ["O", "2a", 0.2161, 0.0993, 0.015], ["O", "2a", 0.2777, 0.4804, 0.5775], ["O", "2a", 0.4198, 0.6329, 0.3468], ["N", "2a", 0.1168, 0.9606, 0.2037], ["N", "2a", 0.391, 0.748, 0.1106]], "relaxed_in": "r²SCAN+rVV10", "starting_structure": "a measured one from the Crystallography Open Database"}, "ground_state": {"method": "r²SCAN+rVV10", "program": "dft", "energy_above_hull_meV_per_atom": 151, "magnetic_order": "none"}, "notes_on_the_results": {"notes": ["The remaining notes are on the crystal's structure and ground state.", "Its volume ends 7% smaller than in the measured structure from which it began. The calculation leaves out thermal and zero-point expansion."], "on_the_method": {"known_error": "We have no test on crystals of molecules or on bands as narrow as its electrons' and holes', whose masses depend strongly on the functional, and whose real carriers often hop as small polarons."}}, "run_times": {"this_property": ["r²SCAN+rVV10 single point with band energies, 5 runs (50 atoms, 24 k-points): from 18 s (bands at 52 k-points) to 90 s (bands at 285 k-points) on 16 vCPUs, summing to 3.6 min.", "BoltzTraP2, band interpolation and Boltzmann transport (50 atoms, 9 bands, 411 irreducible k-points): 5 s on 4 vCPUs (Intel Xeon).", "Together these used 58 vCPU-minutes."]}}